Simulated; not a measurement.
{"formula": "Cu2SnSe2S", "space_group": "Cmc2_1", "property": "Mössbauer parameters", "of": {"nucleus": "119Sn"}, "method": {"name": "r²SCAN", "program": "dft", "known_error": "In our tests its isomer shifts missed 27 measured ones by 0.12 mm/s on average, and its splittings were typically a quarter off, and too large for tin(II)."}, "notes": ["The parameters are for atoms at rest. Velocities are for the γ ray of 23.87 keV. The splitting has the sign of eQVzz, for the excited level's tabulated quadrupole moment Q of −132 mb (Stone, IAEA, INDC(NDS)-0833, 2021).", "The isomer shift is against CaSnO₃ or SnO₂, from the density at the nucleus by a straight line that is fitted to the measured shifts of 27 sites. How well it ranks similar crystals hasn't been tested.", "Spin–orbit coupling is left out, which can move the gradients at and beside Sn. In our tests it moved some heavy elements' by next to nothing, and Bi's in Bi₂Se₃ by over half.", "The remaining notes are on the crystal's structure and ground state.", "r²SCAN puts Cu's and Ag's filled d levels too high, so such a compound's gap is typically 0.6 to 1.1 eV too narrow, and can close."], "structure": {"cell": {"a": 11.882, "b": 6.837, "c": 6.547}, "sites": [["Cu", "8b", 0.159, 0.1734, 0], ["Sn", "4a", 0, 0.3231, 0.5046], ["Se", "8b", 0.1769, 0.1563, 0.6335], ["S", "4a", 0, 0.3218, 0.115]], "relaxed_in": "r²SCAN", "starting_structure": "a calculated one from the Alexandria database"}, "values": {"sites": {"Sn": {"isomer_shift_mm_per_s": 1.96, "quadrupole_splitting_mm_per_s": 1.06, "Vzz_1e21_V_per_m2": -11.9, "asymmetry": 0.68, "Vzz_axis": "along a"}}}, "ground_state": {"method": "r²SCAN", "program": "dft", "energy_above_hull_meV_per_atom": 40, "magnetic_order": "none"}, "notes_on_the_results": {"notes": ["By Löwdin's projections, Sn's valence shell holds 1.35 s and 1.97 p electrons, of which the p orbital along the axis of Vzz holds 0.70 electrons, and the two across it 0.63 each on average. These counts move charge from anions to cations, so they compare only between sites with like neighbours, and to about 0.03 electron. In our tests an imbalance of under 0.2 electron followed the gradient poorly. In a few test crystals an s electron was worth about +3.6 mm/s of shift, and a p electron −0.4."]}, "run_times": {"this_property": ["r²SCAN single point with electric field gradients, 2 runs (12 atoms): 14 s (360 k-points) and 30 s (720 k-points) on 16 vCPUs (AMD EPYC).", "r²SCAN single point (12 atoms, 360 k-points): 23 s on 16 vCPUs (AMD EPYC).", "Together these used 18 vCPU-minutes."]}}